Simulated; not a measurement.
{"film": "amorphous In–Ga–Zn oxide (In:Ga:Zn = 4:1:1)", "defect": "one added H", "method": "Plane-wave PAW DFT in VASP 6.6.1, with the potentials In_d, Ga_d_GW, Zn, O and H, at 450 eV, in a periodic amorphous cell of about 72 metal atoms, made self-consistent at the one k-point (¼, ¼, ¼). Each run begins with a rough one in PBEsol, which in a charged cell gives a BRMIX warning, as it starts from neutral atoms. Every run is a single point at a structure that r²SCAN relaxed in our DFT code, in a cell that a learned potential had quenched. A defect's structure is a minimum from a search about one site. It needn't be the lowest there, nor its charge the stable one. The cell has one defect for about 100 O, and a uniform background cancels any charge. Its O are matched to the perfect film's by the least movement, which also names any vacant site, and a distance from the defect is from the nearest of that site and its H. The O K edge is the absorption of X-rays by one O's 1s electron, in the dipole approximation, as the mean of three polarisations. The cell is made self-consistent, without spin, with a whole 1s electron or half of one taken from that O and from the cell, in the meta-GGA r²SCAN or LAK. With that density held, the empty levels are found at four special k-points. A line's energy is its level, plus the cost in total energy of the whole hole in the same functional, plus one constant for each method, which puts crystalline ZnO's highest peak at 537.6 eV, the median of seven published spectra, which span 1.1 eV. Lines are Gaussians, 1 eV wide at half height, and there are no vibrations or excitations of a second electron. Everything is for 528 to 548 eV. The edge is where the cross-section first reaches 0.25 Mb, the mean energy is weighted by it, and a peak is a maximum that stands out by 3% of the highest. An initial-state shift is the depth of r²SCAN's 1s level with no hole, less the mean in the perfect cell. For that, the levels of the half of the atoms that lie furthest from the defect are aligned with the perfect cell's. The O is the hydroxyl's, or at a vacancy the one within 4 Å whose level the vacancy changes most, up or down. It's compared with the O at the same site of the perfect film. A film's spectrum would be the mean over all its O. The initial-state shifts aren't corrected for the charged defect's periodic images or background. In, Ga and Zn count as bonded to O within 2.65, 2.35 and 2.5 Å, and to H within 2.45, 2.2 and 2.25, and H to O within 1.3.", "film's_making": "The film is modelled by 7 cubic, periodic and stoichiometric cells of 174 atoms, with no surface and no hydrogen of their own. A learned potential cooled each from a melt, at 10 K/ps from 1,900 to 700 K, at no pressure. 1 more of this film's cells was dropped for beginning to crystallise. r²SCAN relaxed the cells to zero pressure, though a cube keeps a shear stress of about 1 GPa, and aged them: it put a vacancy (neutral, and +2) or a proton at each O, or a hydride beside each metal atom, relaxed, undid that and relaxed again, and kept any form that was over 0.04 eV lower with no O–O or metal–metal bond. A wider search can still find lower ones. A sputtered or ALD film isn't made so, and its structure may differ.", "known_errors": "At three sites in r²SCAN with a whole hole, a 3×3×3 mesh in place of the four k-points changed the cross-section by 1% on average, and moved the edge and peaks by at most 0.1 eV, though a faint peak can come or go. No larger cell was tried, and no second code has repeated a spectrum.", "lab_check": "Six measured peaks of crystalline β-Ga₂O₃, In₂O₃ and Mg(OH)₂ were compared with our nearest ones. On the scale that we had fixed beforehand, from the highest peaks of ZnO and MgO, r²SCAN's with a whole hole were 1.0 eV off on average, or 30% of the peaks' spacing, which misses our bar of 15%. That matched different peaks of MgO, so after seeing the spectra we set the scale here on ZnO alone. On it the miss is 0.5 eV (15%) with a whole hole in either functional, which is no fresh test. Half a hole does as well on the oxides, but gives no separate first peak in the hydroxide. The heights weren't checked, and we found no measured spectrum of a film like these or of a defect.", "series": "O K edges: added H atoms in amorphous In–Ga–Zn oxide (In:Ga:Zn = 4:1:1)", "cell": {"name": "cell 5, site 103", "atoms_with_no_defect": "In48 Ga12 Zn12 O102", "side_Å": 13.17, "film's_density_g/cm³": 6.37}, "charge": "+1", "hydrogen_is": "a hydroxyl", "atoms_within_4_Å_of_the_defect_or_described_below,_by_their_numbers_in_this_cell,_xyz_in_Å": "H 174: 0.00 0.00 0.00; O 161: -0.35 -0.25 0.89; O 112: -0.21 0.50 -1.68; O 111: 2.20 0.78 1.20; Ga 52: 0.96 -0.20 2.47; In 29: -1.31 1.79 1.47; In 23: 0.34 -1.41 -2.40; In 0: -2.08 -1.69 1.09; In 1: -2.32 0.24 -1.92; O 72: 2.11 -1.82 -1.33; O 103: -2.60 1.74 -0.30; In 4: 3.12 -0.85 0.23; O 78: 1.86 -2.02 1.76; O 141: -2.66 0.13 2.12; O 83: -0.12 1.26 3.20; O 92: -0.38 3.41 0.43; Zn 71: 0.19 1.86 -3.00; O 100: -3.38 -1.01 -0.47; O 94: -1.67 -1.33 -3.10; In 12: 2.28 3.13 0.55; O 172: -0.22 -1.34 3.68; O 129: -1.11 -3.41 1.69", "about_this_form": ["A wider search in r²SCAN has since found a lower form at this site and charge.", "The film doesn't go back once this defect is undone, so its changes include a lasting rearrangement."], "O": "atom 161", "is": "a hydroxyl's O", "neighbours_(and_how_many_O_each_metal_has)": "Ga at 2.05 Å (6 O), In at 2.26 Å (5 O), In at 2.34 Å (6 O); H at 0.991 Å", "from_the_defect_Å": 0.99, "in_the_perfect_film": "Ga at 1.94 Å (5 O), In at 2.11 Å (5 O), In at 2.13 Å (5 O)", "moved_from_there_Å": 0.2, "initial-state_shift_in_r²SCAN_eV": 1.12, "of_which_the_change_from_the_perfect_film_eV": 1.22, "absorption_in_the_perfect_film": {"cross-section_in_Mb_at_every_0.5_eV_from_528_eV": {"r²SCAN, whole hole": "0.00 0.00 0.00 0.00 0.01 0.06 0.23 0.55 0.70 0.67 0.64 0.71 0.78 0.68 0.60 0.62 0.61 0.54 0.47 0.47 0.54 0.67 0.74 0.73 0.71 0.71 0.67 0.63 0.55 0.50 0.45 0.38 0.35 0.34 0.36 0.39 0.36 0.33 0.31 0.30 0.30", "r²SCAN, half a hole": "0.00 0.00 0.00 0.01 0.05 0.14 0.33 0.55 0.67 0.69 0.69 0.75 0.84 0.82 0.77 0.75 0.68 0.58 0.52 0.52 0.62 0.77 0.84 0.81 0.82 0.84 0.85 0.80 0.74 0.67 0.55 0.47 0.43 0.44 0.47 0.45 0.41 0.38 0.35 0.34 0.34", "LAK, whole hole": "0.00 0.00 0.00 0.00 0.02 0.09 0.29 0.58 0.64 0.61 0.60 0.69 0.77 0.68 0.60 0.61 0.60 0.53 0.45 0.44 0.52 0.64 0.72 0.71 0.67 0.66 0.64 0.60 0.53 0.48 0.44 0.38 0.36 0.35 0.37 0.39 0.36 0.33 0.31 0.30 0.30"}, "peaks_in_eV_(and_Mb)": {"r²SCAN, whole hole": "532.0 (0.70), 533.9 (0.78), 535.7 (0.63), 539.2 (0.74), 545.5 (0.39)", "r²SCAN, half a hole": "534.1 (0.85), 539.0 (0.84), 540.9 (0.85), 545.0 (0.47)", "LAK, whole hole": "531.9 (0.65), 534.0 (0.77), 539.2 (0.72), 545.5 (0.39)"}, "edge_eV": {"r²SCAN, whole hole": 531.03, "r²SCAN, half a hole": 530.83, "LAK, whole hole": 530.93}, "mean_energy_eV": {"r²SCAN, whole hole": 538.51, "r²SCAN, half a hole": 538.66, "LAK, whole hole": 538.51}}, "absorption_with_the_defect": {"cross-section_in_Mb_at_every_0.5_eV_from_528_eV": {"r²SCAN, whole hole": "0.00 0.00 0.00 0.00 0.00 0.00 0.00 0.01 0.04 0.12 0.28 0.45 0.54 0.60 0.63 0.65 0.75 0.91 0.87 0.89 1.09 1.02 0.79 0.78 0.94 0.91 0.79 0.78 0.82 0.81 0.67 0.53 0.43 0.35 0.30 0.29 0.28 0.28 0.28 0.27 0.27", "r²SCAN, half a hole": "0.00 0.00 0.00 0.00 0.00 0.00 0.00 0.02 0.07 0.19 0.35 0.46 0.51 0.55 0.56 0.62 0.72 0.71 0.65 0.71 0.84 0.89 0.83 0.84 0.99 1.10 1.04 1.01 1.13 1.16 1.02 0.84 0.67 0.52 0.45 0.40 0.37 0.36 0.34 0.31 0.32", "LAK, whole hole": "0.00 0.00 0.00 0.00 0.00 0.00 0.00 0.01 0.05 0.12 0.27 0.42 0.50 0.56 0.61 0.66 0.77 0.95 0.92 0.89 1.06 0.99 0.74 0.71 0.86 0.86 0.75 0.74 0.78 0.81 0.71 0.57 0.45 0.35 0.30 0.29 0.28 0.28 0.28 0.28 0.27"}, "peaks_in_eV_(and_Mb)": {"r²SCAN, whole hole": "536.6 (0.92), 538.1 (1.11), 540.2 (0.95), 542.2 (0.83)", "r²SCAN, half a hole": "536.2 (0.73), 538.4 (0.89), 540.5 (1.10), 542.3 (1.17)", "LAK, whole hole": "536.7 (0.97), 538.1 (1.08), 540.2 (0.89), 542.4 (0.81)"}, "edge_eV": {"r²SCAN, whole hole": 532.92, "r²SCAN, half a hole": 532.7, "LAK, whole hole": 532.94}, "mean_energy_eV": {"r²SCAN, whole hole": 539.5, "r²SCAN, half a hole": 540.09, "LAK, whole hole": 539.52}}, "change_from_the_perfect_film_eV": {"edge": {"r²SCAN, whole hole": 1.89, "r²SCAN, half a hole": 1.87, "LAK, whole hole": 2.01}, "mean energy": {"r²SCAN, whole hole": 0.98, "r²SCAN, half a hole": 1.43, "LAK, whole hole": 1.01}}, "run_times": ["r²SCAN ground state, with core levels and field gradients, in VASP, 2 runs (174 to 175 atoms): 583 to 695 s each on 16 vCPUs (AMD EPYC).", "r²SCAN single point with a core hole, and its absorption at that density, in VASP, 2 runs (174 to 175 atoms): 1,850 to 3,233 s each on 16 vCPUs (AMD EPYC).", "r²SCAN single point with half a core hole, and its absorption at that density, in VASP, 2 runs (174 to 175 atoms): 1,752 to 2,136 s each on 16 vCPUs (AMD EPYC).", "LAK single point with a core hole, and its absorption at that density, in VASP, 2 runs (174 to 175 atoms): 2,709 to 3,146 s each on 16 vCPUs (AMD EPYC).", "LAK ground state, with core levels and field gradients, in VASP, 2 runs (174 to 175 atoms): 769 to 1,000 s each on 16 vCPUs (AMD EPYC)."]}